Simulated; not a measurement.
{"film": "amorphous InGaZnO₄ of low density (5.24 g/cm³)", "defect": "one H in an oxygen vacancy", "series": "Single H atoms in oxygen vacancies in amorphous InGaZnO₄ of low density (5.24 g/cm³), from site to site", "method": "Plane-wave PAW DFT in our DFT code, at the one k-point (¼, ¼, ¼) and at the film's own fixed lattice. r²SCAN found the structures, with the middle of a smooth cutoff at 330 eV in the searches and then at 540 eV. HSE06, DD-PBE0 and HISS are single points at those structures, at 510 eV. DD-PBE0 has 1/ε∞ = 0.307 of exact exchange, by the film's calculated ε∞, and HISS is a double range-separated hybrid. An even number of electrons was relaxed without spin, and then tested for a lower magnetic state in r²SCAN, but in the hybrids only at saddles with a narrow gap. \"HSE06, relaxed\" is no single point, but has each structure converged again in HSE06. At each charge DFT relaxed starting structures about the site, and for a full shell that stayed there a learned potential proposed more. The lowest form at the site was taken, which needn't be the lowest in the cell. Where hops were searched, it then settled, step by step, into any lower minimum that it reaches with its electrons kept, either over less than 0.2 eV or, if that minimum is no hop away, by a way no higher than its lowest hop. Values are for the settled form unless they say otherwise. Only forms with the H on metal were searched, and a hydroxyl beside trapped electrons may lie lower. Further electrons count as the defect's if a metal within 4.2 Å of the H has a good share of them, so their trap may be a new bond beside it. Some starts at −1 moved metals or an O by 1 to 3 Å to make room for one, and how fast such a form arises is unknown. The learned potential followed up only the first round of those starts, and only where that gave a new or lower form. A formation energy has the Fermi level at the conduction edge, counts O from ½O₂ and H from ½H₂ at rest, and has Kumagai and Oba's correction for a charge's images. A level (q/q′) is the Fermi level at which those charges tie. Levels are counted from the same method's conduction edge in the perfect cell, with its atoms at rest, so a negative one is in the gap and a positive one in the band. That edge is at Γ, from a 2×2×2 mesh. Electrons that spread over more than a quarter of the atoms are the band's, and give no value. Atoms' shares and charges, lengths and harmonic wavenumbers are r²SCAN's. A free energy adds the ideal gas and three modes for each atom that comes or goes, and no other change in the film's vibrations or edges. To see whether the glass itself had relaxed, each full shell's form was undone, with any missing O put back in the best of up to 25 holes. A form one hop away wasn't, and may include such a gain. It's the end of one of the lowest few hops, and others may end lower. In, Ga and Zn count as bonded to O within 2.65, 2.35 and 2.5 Å, and to H within 2.45, 2.2 and 2.25. A bond to O is broken or made if it passes that by 0.15 Å on both sides. Coordinates are in Å from the O, the vacant site, the H or the middle of two H.", "film's_making": "The film is modelled by 8 cubic, periodic and stoichiometric cells of 168 atoms, with no surface and no hydrogen of their own. A learned potential cooled each from a melt, at 10 K/ps from 1,900 to 700 K, in a swollen box that it then released, which left it less dense, with wider voids. r²SCAN relaxed the cells to zero pressure, though a cube keeps a shear stress of about 1 GPa, and aged them: it put a vacancy (neutral, and +2) or a proton at each O, or a hydride beside each metal atom, relaxed, undid that and relaxed again, and kept any form that was over 0.04 eV lower with no O–O or metal–metal bond. A wider search can still find lower ones. A sputtered or ALD film isn't made so, and its structure may differ.", "known_errors": "At 34 sites r²SCAN's search was repeated with twice the effort and another seed. Of their 60 forms, 49 kept their energy within 0.05 eV. Seven came out lower, by up to 0.4 eV (about 30% of r²SCAN's gap), and four higher, by up to 0.75. Forms in five compositions were relaxed again in cells eight times as large, in r²SCAN at the lower cutoff and with no new search. Some bare vacancies then gave their electrons to the band, and fell by 0.4 to 1.5 eV (30% of r²SCAN's gap or more), so the small cell can hold forms that a film wouldn't. They were all three neutral ones whose filled level lay within 0.3 eV of the conduction edge, three of 13 from there to 0.7, and seven of nine at +1 within 0.6, but none of 13 deeper forms. With electrons kept at the defect, 39 levels moved by 0.05 eV (root mean square; 4% of that gap), and 81 formation energies by 0.06, but 20 others, in which more than five atoms move over 0.5 Å, by 0.18 (15%). At the same structures, 16 r²SCAN levels differed in VASP by 0.04 eV, and 40 formation energies by 0.07 (root mean squares; 3 and 5% of the gap). From each method's conduction edge, 29 levels lay on average 0.57 eV higher in r²SCAN than in the RPA with G₀W₀'s edge, and 0.40 higher in HSE06 (19 and 14% of G₀W₀'s gap). DD-PBE0's and HISS's differed from the RPA's by 2 and 5% of it (root mean squares), though their gaps are 17% wider. Those tests were made before starts that rearrange the film were added at −1. With about twice the starts, that form's energy then stayed within 0.05 eV at 11 of 16 sites, fell at two, by up to 0.7 eV (about half of r²SCAN's gap), and rose at three, by up to 0.5. In cells eight times as large, 20 forms with two electrons trapped beside one H were relaxed again too. Five of the nine whose filled level lay over r²SCAN's conduction edge or within 0.3 eV of it gave them to the band, but none of 11 deeper ones. With their electrons kept, their levels moved by 0.05 eV (root mean square; 3% of r²SCAN's gap). ", "lab_check": "We found no measured thermodynamic level or formation energy of this defect in an amorphous film, so those and their trends with composition are unchecked. In crystalline ZnO, r²SCAN makes H on an O site a shallow donor, as is observed. Five of hydrogen's harmonic wavenumbers in crystalline ZnO and In₂O₃ were 5.3% from measured ones in r²SCAN (root mean square, with the stretches' anharmonicity taken out), which just misses our bar of 5%. This defect's two were 8% low and 5% high. HSE06's gap of amorphous InGaZnO₄ is 21% under measured ones, and DD-PBE0's and HISS's are 8 to 9% over.", "cell": {"atoms": "In24 Ga24 Zn24 O96", "side_Å": 13.49, "film's_density_g/cm³": 5.24}, "site": "cell 6, site 162 (InZn2), an O that was chosen at random, apart from its cell's others", "that_O_in_the_perfect_film": {"its_metals_(and_how_many_O_each_has)": "Zn at 1.89 Å (4 O), Zn at 1.99 Å (4 O), In at 2.08 Å (5 O)", "Bader_charge_e": -1.24, "electron's_potential_energy_over_the_mean_at_O_eV": 0.58, "atoms_within_3.5_Å_xyz": "O 0.00 0.00 0.00; Zn -0.57 -1.50 -1.00; Zn 1.96 0.28 0.26; In -1.22 1.53 -0.72; O 0.60 2.52 -0.94; O -1.26 -0.65 -2.63; O 1.31 -2.43 -1.23; O 2.56 -1.29 1.31; Ga 1.61 -2.68 0.63; O 2.99 0.04 -1.57; O 2.55 1.91 1.16; Ga 1.26 3.10 0.69; O -3.19 0.60 -1.07; O 0.09 -3.08 1.59"}, "cell's_gap_eV": {"r²SCAN": 1.4, "HSE06": 2.55, "DD-PBE0": 3.81, "HISS": 3.44, "HSE06, relaxed": 2.63}, "calculated_static_permittivity_in_the_correction": 10.0, "charges": [{"charge": "+1", "starting_structures": "25", "hydrogen_is": "H on metal", "hydrogen": [{"nearest_O_Å": 2.712, "its_metals": "Zn at 1.74 Å (4 O), In at 1.86 Å (4 O)", "Bader_charge_e": -0.41}], "from_the_chosen_site_Å": 0.66, "film's_change": {"furthest_move": "Zn by 0.95 Å", "move_over_0.5_Å": "1 Zn and 1 O", "bonds_broken": "1 Zn–O", "bonds_made": "1 Zn–O"}, "atoms_within_3.5_Å_xyz": "H 0.00 0.00 0.00; Zn -0.02 -1.50 -0.88; In -0.66 1.54 -0.80; O 0.47 -2.39 1.19; O -0.63 -0.66 -2.56; O 1.30 2.27 -0.96; O -2.62 0.65 -1.15; O 1.90 -2.30 -1.24; Ga 2.19 -2.62 0.61; O -1.06 -3.18 -0.97", "H's_wavenumbers_cm⁻¹": [1426, 1015, 559], "formation_energy_eV": {"r²SCAN": 2.59, "HSE06": 2.57, "DD-PBE0": 3.12, "HISS": 3.06, "HSE06, relaxed": 2.61}, "of_which_the_images'_correction_in_r²SCAN_eV": 0.14, "to_add_for_a_free_energy_eV": {"for its H, against 0.05 bar of H₂": {"100 °C": 0.3}, "note": "Those two gases can't be in equilibrium together. In H₂, water sets a far lower potential for O, which wasn't calculated."}}, {"charge": "0", "starting_structures": "12, of which 5 gave electrons to the conduction band", "hydrogen_is": "H on metal", "hydrogen": [{"nearest_O_Å": 2.786, "its_metals": "Zn at 1.67 Å (2 O), In at 1.98 Å (4 O)", "Bader_charge_e": -0.41}], "trapped_electrons": {"of_the_highest_filled_level": "Ga with 3 O has 23% (and gains 0.48 e), Zn with 2 O has 16% (and gains 0.35 e)", "closest_of_those_metals": "Ga–Zn at 2.64 Å, against 2.93 in the perfect film"}, "from_the_chosen_site_Å": 0.72, "film's_change": {"furthest_move": "O by 2.53 Å", "move_over_0.5_Å": "6 O, 1 Zn, 1 Ga and 1 In", "bonds_broken": "1 In–O, 2 Ga–O and 1 Zn–O", "bonds_made": "3 Ga–O"}, "trapped_electrons'_Kohn–Sham_level_eV": {"r²SCAN": -1.36, "HSE06": -2.13, "DD-PBE0": -3.31, "HISS": -2.87, "HSE06, relaxed": -2.04}, "formation_energy_eV": {"r²SCAN": 4.23, "HSE06": 4.14, "DD-PBE0": 4.24, "HISS": 4.53, "HSE06, relaxed": 4.14}}, {"charge": "−1", "starting_structures": "106, of which 53 gave electrons to the conduction band, 1 went to another place or bonding and 2 trapped their charge elsewhere in the film", "hydrogen_is": "H on metal", "hydrogen": [{"nearest_O_Å": 2.713, "its_metals": "Zn at 1.80 Å (2 O), In at 1.86 Å (4 O)", "Bader_charge_e": -0.43}], "trapped_electrons": {"of_the_highest_filled_level": "Ga with 3 O has 20% (and gains 0.69 e), Zn with 2 O has 19% (and gains 0.55 e)", "closest_of_those_metals": "Ga–Zn at 2.37 Å, against 2.93 in the perfect film"}, "from_the_chosen_site_Å": 0.67, "film's_change": {"furthest_move": "O by 2.58 Å", "move_over_0.5_Å": "7 O, 2 Zn, 1 Ga and 1 In", "bonds_broken": "1 In–O, 2 Ga–O and 1 Zn–O", "bonds_made": "3 Ga–O and 1 Zn–O"}, "atoms_within_3.5_Å_xyz": "H 0.00 0.00 0.00; Zn -0.27 -1.54 -0.90; In -0.60 1.58 -0.78; O -0.60 -0.62 -2.57; O 1.36 2.28 -0.95; O -2.60 0.69 -1.18; O 1.92 -2.26 -1.25; Ga -0.80 -3.33 0.55; O -1.89 2.93 0.21; Ga 2.28 -2.59 0.56", "H's_wavenumbers_cm⁻¹": [1344, 977, 587], "trapped_electrons'_Kohn–Sham_level_eV": {"r²SCAN": -0.95, "HSE06": -1.65, "DD-PBE0": -2.76, "HISS": -2.26, "HSE06, relaxed": -1.67}, "formation_energy_eV": {"r²SCAN": 3.48, "HSE06": 3.11, "DD-PBE0": 2.67, "HISS": 3.09, "HSE06, relaxed": 3.07}, "of_which_the_images'_correction_in_r²SCAN_eV": 0.04, "to_add_for_a_free_energy_eV": {"note": "Those two gases can't be in equilibrium together. In H₂, water sets a far lower potential for O, which wasn't calculated."}}], "level_(+1/−1)_from_the_conduction_edge_eV": {"r²SCAN": 0.45, "HSE06": 0.27, "DD-PBE0": -0.23, "HISS": 0.02, "HSE06, relaxed": 0.23}, "stable_charge_at_the_conduction_edge,_before_any_hop": {"r²SCAN": "+1", "HSE06": "+1", "DD-PBE0": "−1", "HISS": "+1", "HSE06, relaxed": "+1"}, "those_methods_agree_on_it": false, "formation_energy_of_this_site's_vacancy_with_no_H,_before_any_settling_elsewhere,_by_charge_eV": {"+2": {"r²SCAN": 3.26, "HSE06": 3.48, "DD-PBE0": 4.59, "HISS": 4.41, "HSE06, relaxed": 3.51}, "0": {"r²SCAN": 3.13, "HSE06": 2.86, "DD-PBE0": 2.97, "HISS": 3.24, "HSE06, relaxed": 2.86}}, "energy_of_filling_it_from_H₂,_for_each_H,_with_electrons_at_the_conduction_edge_eV": {"from charge 0 to +1": {"r²SCAN": -0.53, "HSE06": -0.29, "DD-PBE0": 0.15, "HISS": -0.17, "HSE06, relaxed": -0.25}, "from charge +2 to +1": {"r²SCAN": -0.66, "HSE06": -0.91, "DD-PBE0": -1.47, "HISS": -1.34, "HSE06, relaxed": -0.9}}, "notes": ["At charge −1, the film doesn't go back once the defect is undone, but in r²SCAN stays 0.69 eV over where it began."], "note_on_the_runs": "A run of rough relaxations has up to four, with the time of all and the steps of the longest.", "run_times": ["rough r²SCAN relaxations of a search, in our DFT code, 13 runs (168 atoms): 49 to 438 s each on 8 vCPUs (AMD EPYC).", "relaxations with a learned potential, and not DFT, 2 runs (168 atoms): 5 to 7 s each on one shared H100.", "rough r²SCAN relaxations of a search, in our DFT code, 67 runs (168 atoms): 182 to 2,407 s each on 4 vCPUs (AMD EPYC, AMD EPYC 9755, Intel Xeon).", "r²SCAN relaxation and single point, in our DFT code, 6 runs (168 atoms): 252 to 941 s each on 8 vCPUs (AMD EPYC, AMD EPYC 9755, Intel Xeon).", "single points in HSE06, DD-PBE0, HISS, with the search for lower states, in our DFT code, 3 runs (168 atoms): 43 to 149 s each on one H100.", "HSE06 relaxation and single point, in our DFT code, 3 runs (168 atoms): 24 to 65 s each on one H100.", "single points in HSE06, DD-PBE0, HISS, with the search for lower states, in our DFT code, 2 runs (168 atoms): 39 to 42 s each on one H200.", "HSE06 relaxation and single point, in our DFT code, 2 runs (168 atoms): 30 to 45 s each on one H200.", "r²SCAN force constants by finite differences, in our DFT code, 3 runs (168 atoms): 273 to 418 s each on 8 vCPUs (AMD EPYC, AMD EPYC 9755).", "the molecule O₂ in each method, in our DFT code (2 atoms): 46 s on one H200.", "the molecule H₂ in each method, in our DFT code (2 atoms): 47 s on one H200.", "single points in r²SCAN, HSE06, DD-PBE0, HISS, with the search for lower states, in our DFT code (168 atoms): 127 s on one H200.", "single points in HSE06, with the search for lower states, in our DFT code (168 atoms): 37 s on one H200."]}